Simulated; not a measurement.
{"formula": "TiNb", "space_group": "P2_1/m", "property": "electric field gradients and quadrupole couplings", "method": {"name": "r²SCAN", "program": "dft", "known_error": "In our tests on 74 crystals, none a known magnet or with a U, 83 quadrupole couplings lay typically 10% from the measured ones, but small ones can be far off, and in four salts with nearly degenerate d orbitals Fe's Mössbauer splittings were mostly 1.6 to 3 times too large."}, "notes": ["The gradients are for atoms at rest. Vzz is the tensor's principal value of largest size. A coupling is the size of eQVzz/h, for the isotope's tabulated quadrupole moment Q (Stone, IAEA, INDC(NDS)-0833, 2021). A site's number counts its element's sites in the structure's order.", "The gradients are those of the magnetic state, whose order, uneven filling of the orbitals or slight distortion can give a site a gradient or an asymmetry that the structure's symmetry forbids. Where it makes a site's atoms differ, the largest is given. An NQR line leaves out the hyperfine field of that order, which would split it."], "caution": "Some of these results are doubtful; see the notes after them.", "structure": {"cell": {"a": 5.703, "b": 4.609, "c": 8.518, "beta": 109.69}, "sites": [["Ti", "2e", 0.1043, 0.25, 0.4144], ["Ti", "2e", 0.6063, 0.25, 0.4173], ["Ti", "2e", 0.6366, 0.25, 0.0862], ["Nb", "2e", 0.1358, 0.25, 0.7501], ["Nb", "2e", 0.1361, 0.25, 0.0824], ["Nb", "2e", 0.6285, 0.25, 0.7529]], "relaxed_in": "r²SCAN", "starting_structure": "a calculated one from the Open Quantum Materials Database"}, "values": {"sites": {"Ti1": {"Vzz_1e21_V_per_m2": -0.28, "asymmetry": 0.39, "isotope": "49Ti", "quadrupole_coupling_size_MHz": 1.69, "highest_NQR_line_MHz": 0.357}, "Ti2": {"Vzz_1e21_V_per_m2": 0.32, "asymmetry": 0.68, "isotope": "49Ti", "quadrupole_coupling_size_MHz": 1.89, "highest_NQR_line_MHz": 0.385}, "Ti3": {"Vzz_1e21_V_per_m2": -0.85, "asymmetry": 0.04, "isotope": "49Ti", "quadrupole_coupling_size_MHz": 5.07, "highest_NQR_line_MHz": 1.09}, "Nb1": {"Vzz_1e21_V_per_m2": -2.53, "asymmetry": 0.21, "Vzz_axis": "at 81° to its shortest bond (to Ti)", "isotope": "93Nb", "quadrupole_coupling_size_MHz": 19.6, "highest_NQR_line_MHz": 3.25}, "Nb2": {"Vzz_1e21_V_per_m2": -1.01, "asymmetry": 0.55, "Vzz_axis": "at 59° to its shortest bond (to Nb)", "isotope": "93Nb", "quadrupole_coupling_size_MHz": 7.79, "highest_NQR_line_MHz": 1.26}, "Nb3": {"Vzz_1e21_V_per_m2": -1.46, "asymmetry": 0.25, "Vzz_axis": "towards a neighbouring Nb", "isotope": "93Nb", "quadrupole_coupling_size_MHz": 11.3, "highest_NQR_line_MHz": 1.87}}}, "ground_state": {"method": "r²SCAN", "program": "dft", "energy_above_hull_meV_per_atom": 48, "magnetic_order": "antiferromagnetic", "kind_of_order_is_decided_in_this_method": false}, "notes_on_the_results": {"notes": ["By Löwdin's projections, Nb1's d orbitals hold 4.61 electrons, and dxy + dx²−y² − (dxz + dyz)/2 − dz² is +0.07, with z along the axis of Vzz; Nb2's d orbitals hold 4.50 electrons, and dxy + dx²−y² − (dxz + dyz)/2 − dz² is +0.01, with z along the axis of Vzz; Nb3's d orbitals hold 4.58 electrons, and dxy + dx²−y² − (dxz + dyz)/2 − dz² is +0.05, with z along the axis of Vzz. These counts move charge from anions to cations, so they compare only between sites with like neighbours, and to about 0.03 electron. A positive imbalance makes Vzz more positive, but uneven p orbitals, which aren't counted, often outweigh it.", "At Ti1, Ti2 and Ti3, a coarser mesh of k-points may change the gradient by up to a quarter, or by 0.04 × 10²¹ V/m² where it is small.", "The remaining notes are on the crystal's structure and ground state.", "Another structure of this formula, one from OQMD in space group P2_1/m too but with its atoms arranged differently, lies 8 meV per atom below the crystal.", "The magnetic order is undecided, since the lowest states are too close to rank with confidence. DFT often gives a metal weak moments that the real one lacks, so this one's may not be real."]}, "run_times": {"this_property": ["r²SCAN single point with electric field gradients, 2 runs (12 atoms, spin-polarised): 4.1 min (420 k-points) and 7.1 min (880 k-points) on 16 vCPUs (AMD EPYC).", "r²SCAN single point (12 atoms, 420 k-points, spin-polarised): 4.2 min on 16 vCPUs (AMD EPYC).", "Together these used 4.1 vCPU-hours."]}}